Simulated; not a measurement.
{"formula": "Li2(O2)Br2", "space_group": "C2/m", "property": "magnetic ground state among collinear orders", "method": {"name": "r²SCAN+rVV10", "program": "dft", "known_error": "On insulators without a U in our tests, it told rightly whether a magnet has a net moment or is an antiferromagnet in 124 of 135, missed measured ordered moments by 0.4 μB on average, and gave an order to 9 of 22 that really have none. Its competing phases and elements may have used any of our builds. Put on one zero, their energies agreed within 0.13 meV per atom in nine of ten, but about one magnetic run in fifty ended in another state."}, "notes": ["The moments are spins alone, and a site's is that within a sphere whose radius is about 0.4 of its atom's shortest bond.", "Where the moments lie on non-metals, the gap in r²SCAN+rVV10 can be far narrower than a hybrid functional's."], "caution": "Some of these results are doubtful; see the notes after them.", "structure": {"cell": {"a": 5.321, "b": 5.287, "c": 8.536, "beta": 102.36}, "sites": [["Li", "4i", 0.2028, 0, 0.3606], ["Br", "4i", 0.3099, 0, 0.6743], ["O", "4i", 0.1053, 0, 0.0437]], "relaxed_in": "r²SCAN+rVV10", "starting_structure": "a calculated one from the Alexandria database"}, "values": {"magnetic_order": "antiferromagnetic", "kind_of_order_is_decided_in_this_method": true, "net_moment_μB_per_formula_unit": 0.0, "site_moments_μB": {"O": [0.56, -0.56]}, "list_of_orders": [{"order": "the ground state's order (spins opposed in all of the O–O pairs at 3.26 Å, none at 5.30 Å and none at 7.99 Å)", "energy_meV_per_magnetic_atom": -1.8}, {"order": "spins opposed in all of the O–O pairs at 3.26 Å, none at 5.30 Å and all at 7.99 Å", "energy_meV_per_magnetic_atom": -1.8}, {"order": "spins opposed in half of the O–O pairs at 3.26 Å, all at 5.30 Å and all at 7.99 Å", "energy_meV_per_magnetic_atom": -0.9}, {"order": "spins opposed in half of the O–O pairs at 3.26 Å, all at 5.30 Å and none at 7.99 Å", "energy_meV_per_magnetic_atom": -0.9}, {"order": "parallel spins", "energy_meV_per_magnetic_atom": 0}]}, "ground_state": {"method": "r²SCAN+rVV10", "program": "dft", "energy_above_hull_meV_per_atom": 32}, "notes_on_the_results": {"notes": ["By their coarse meshes of k-points, the list's energies can be several meV off.", "The crystal's relaxation began in space group P2_1/c with 12 atoms in the primitive cell, and ended within 0.03 Å of the higher symmetry of space group C2/m.", "The crystal's strongest bonds, judged by their lengths, formed layers before its relaxation, and now form a three-dimensional network.", "Spins are parallel out to 1.21 Å, and opposed in all of the O–O pairs at 3.23 Å and in all at 3.75 Å. The spins form alternating (010) layers, 2.6 Å apart.", "This is the lowest state found from 15 collinear starts. The list's distances and energies, per O, are from rougher runs with fewer k-points, on the structure relaxed from parallel spins. With the two compared states relaxed and with the full k-points, this state lies 2.0 meV per O below parallel spins. The list leaves out further states, from −0.9 up."]}}